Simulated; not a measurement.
{"formula": "Mn2TeS6", "space_group": "C2/m", "property": "Bader charges", "method": {"name": "r²SCAN+rVV10, with Bader's analysis of the density", "program": "our DFT code", "known_error": "In our tests on over 100 crystals, our DFT code's and VASP's mean charges of an element differed by 0.01 e in the median, and by about 0.3 e at most, in perchlorates, where our DFT code's match a calculation with all the electrons."}, "notes": ["A Bader charge is not an oxidation state: in a salt it's usually smaller, and in an alloy it also counts how the atoms share the space.", "Our own script averages the atoms' charges, and gives any maximum of the density on a bond between two like atoms of a non-metal or metalloid to those atoms.", "The values leave out spin–orbit coupling.", "The remaining notes are on the crystal's structure and ground state.", "r²SCAN+rVV10 can choose the wrong magnetic order, or give one to a crystal that really has none."], "caution": "The crystal's structure or ground state is in some doubt; see the notes after the results.", "values": {"mean_charges_e": {"Mn": 1.33, "Te": 1.28, "S": -0.66}, "mean_basin_volumes_Å3": {"Mn": 9.2, "Te": 18.5, "S": 24.9}}, "structure": {"cell": {"a": 15.129, "b": 3.488, "c": 7.239, "beta": 103.17}, "sites": [["Mn", "4i", 0.3295, 0, 0.6572], ["Te", "2a", 0, 0, 0], ["S", "4i", 0.1771, 0, 0.1234], ["S", "4i", 0.1724, 0, 0.5632], ["S", "4i", 0.4899, 0, 0.727]], "relaxed_in": "r²SCAN+rVV10", "starting_structure": "a calculated one from the Alexandria database"}, "ground_state": {"method": "r²SCAN+rVV10", "program": "our DFT code", "energy_above_hull_meV_per_atom": 64, "magnetic_order": "antiferromagnetic"}, "notes_on_the_results": {"notes": ["The remaining notes are on the crystal's structure and ground state.", "Calculated moments can open a gap as narrow as this crystal's in one that is really a metal, as r²SCAN's do in TaSe₂, though a real gap may also be wider."]}, "run_times": {"this_property": ["Our DFT code, r²SCAN+rVV10 single point with Bader charges (18 atoms, 288 k-points, spin-polarised): 88 s on 16 vCPUs (AMD EPYC)."]}}